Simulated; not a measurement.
{"formula": "Sr2Ca3As3", "space_group": "P6_3/mcm", "property": "magnetic ground state among collinear orders", "method": {"name": "r²SCAN+rVV10", "program": "dft", "known_error": "On metals with no moment on V to Ni or in an f shell in our tests, it told rightly whether a magnet has a net moment or is an antiferromagnet in 4 of 7, gave moments to 7 of 18 that have no magnetic order, and made weak magnets' moments several times too large. Its competing phases and elements may have used any of our builds. Put on one zero, their energies agreed within 0.13 meV per atom in nine of ten, but about one magnetic run in fifty ended in another state."}, "notes": ["The moments are spins alone, and a site's is that within a sphere whose radius is about 0.4 of its atom's shortest bond."], "caution": "Some of these results are doubtful; see the notes after them.", "values": {"magnetic_order": "ferromagnetic", "kind_of_order_is_decided_in_this_method": false, "net_moment_μB_per_formula_unit": 0.92, "magnetisation_T": 0.047, "site_moments_μB": {"Ca": 0.06}, "spin_polarisation_at_fermi_level_percent": -4, "list_of_orders": [{"order": "parallel spins", "energy_meV_per_magnetic_atom": 0}, {"order": "no moments", "energy_meV_per_magnetic_atom": 32}]}, "structure": {"cell": {"a": 8.618, "c": 7.13}, "sites": [["Sr", "4d", "1/3", "2/3", 0], ["Ca", "6g", 0.2522, 0, 0.25], ["As", "6g", 0.6139, 0, 0.25]], "relaxed_in": "r²SCAN+rVV10", "starting_structure": "a calculated one from the Alexandria database"}, "ground_state": {"method": "r²SCAN+rVV10", "program": "dft", "energy_above_hull_meV_per_atom": 18}, "notes_on_the_results": {"notes": ["By their coarse meshes of k-points, the list's energies can be several meV off.", "The polarisation is averaged over about 0.1 eV, and is negative since it favours the minority spin.", "The magnetic order is undecided, since a rougher run with opposed spins, which are slight within the atomic spheres, ended near or below parallel spins and wasn't followed up. The values are for the lowest of the other states. DFT often gives a metal weak moments that the real one lacks, so this one's may not be real.", "No state is clearly lower than this one, of those found from seven collinear starts. The list's distances and energies, per Ca, are from rougher runs with fewer k-points, on the structure relaxed from parallel spins. With the two compared states relaxed and with the full k-points, the best other state lies 31 meV per Ca higher. Most of the moment lies outside the spheres of the atoms that count as magnetic, so these energies aren't couplings between those atoms' spins. One rougher run, whose opposed spins are slight within the atomic spheres, ended 0.4 meV per Ca below parallel spins, and isn't counted among the other states. So parallel spins may lead by less or not at all.", "It isn't a half-metal: the majority spin has a gap of 0.20 eV, but the Fermi level lies 0.16 eV below it."]}}